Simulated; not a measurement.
{"formula": "C6H11NO3S", "space_group": "C2", "property": "spin–orbit splittings at the band edges", "method": {"name": "r²SCAN with spin–orbit coupling", "program": "dft", "known_error": "In our tests on 11 semiconductors with no atom heavier than tellurium, r²SCAN's split-off energies were typically 5% under the measured ones (in Carrier and Wei, arXiv:cond-mat/0403409), while its gaps are usually too narrow, and its spin splittings have had only one test against measurement (Sakano et al., arXiv:1205.3005)."}, "notes": ["The bands, and so the gap, were made self-consistent with spin–orbit coupling, with no atom moved.", "Coordinates of k are in the reciprocal axes of the conventional cell.", "The remaining notes are on the crystal's structure and ground state.", "In a crystal of molecules, the gap in r²SCAN+rVV10 was typically 35 to 45% narrower than by G₀W₀ in our tests."], "structure": {"cell": {"a": 9.599, "b": 7.994, "c": 11.291, "beta": 110.42}, "sites": [["C", "4c", 0.0841, 0, 0.1608], ["C", "4c", 0.1154, 0.4439, 0.9201], ["C", "4c", 0.1575, 0.2653, 0.6313], ["C", "4c", 0.1681, 0.918, 0.6429], ["C", "4c", 0.1659, 0.4648, 0.8073], ["C", "4c", 0.2315, 0.3042, 0.7702], ["H", "4c", 0.0161, 0.3658, 0.8924], ["H", "4c", 0.0476, 0.9229, 0.6177], ["H", "4c", 0.0396, 0.2411, 0.6133], ["H", "4c", 0.0709, 0.5115, 0.7278], ["H", "4c", 0.087, 0.5678, 0.9469], ["H", "4c", 0.1661, 0.3738, 0.5751], ["H", "4c", 0.1991, 0.803, 0.6063], ["H", "4c", 0.2038, 0.1862, 0.1149], ["H", "4c", 0.2215, 0.9195, 0.7452], ["H", "4c", 0.1897, 0.9383, 0.9392], ["H", "4c", 0.2246, 0.199, 0.829], ["O", "4c", 0.0416, 0.0592, 0.8721], ["O", "4c", 0.1117, 0.8402, 0.2004], ["O", "4c", 0.2239, 0.3641, 0.0234], ["N", "4c", 0.2089, 0.0781, 0.1651], ["S", "4c", 0.2322, 0.0899, 0.5715]], "relaxed_in": "r²SCAN+rVV10", "starting_structure": "a measured one from the Crystallography Open Database"}, "values": {"r²SCAN_gap_without_the_coupling_eV": 4.65, "r²SCAN_gap_with_the_coupling_eV": 4.65, "valence_top_at": "zone-boundary point k = (1, 0, 0)", "conduction_bottom_at": "zone-boundary point k = (1, 0, −0.5)", "valence_spin_splitting_meV": 0, "valence_spin_splitting_coefficient_α_eV_Å": "under 0.05", "conduction_spin_splitting_meV": 0, "conduction_spin_splitting_coefficient_α_eV_Å": "under 0.05"}, "ground_state": {"method": "r²SCAN+rVV10", "program": "dft", "energy_above_hull_meV_per_atom": 159, "magnetic_order": "none"}, "notes_on_the_results": {"notes": ["Without the coupling, neither edge is a threefold level that lies clear of the other bands, so no split-off energy is given.", "Spins at the valence edge: the band's two branches lie within 1 meV of each other. Near the zone-boundary point k = (1, 0, 0) they have no splitting that is linear in k, or one with a coefficient under 0.05 eV Å.", "Spins at the conduction edge: the band's two branches lie within 1 meV of each other. Near the zone-boundary point k = (1, 0, −0.5) they have no splitting that is linear in k, or one with a coefficient under 0.05 eV Å."]}, "run_times": {"this_property": ["r²SCAN single point, 2 runs (44 atoms): 8 s (30 k-points) and 15 s (96 k-points) on 16 vCPUs (AMD EPYC).", "r²SCAN single point with band energies, 3 runs (44 atoms, 30 k-points): from 15 s (bands at 40 k-points) to 26 s (bands at 79 k-points) on 16 vCPUs, summing to 57 s.", "r²SCAN+SOC single point with band energies (44 atoms, 30 k-points, with a search for the band edges over many further k-points): 1.8 min on 16 vCPUs (AMD EPYC).", "Together these used 50 vCPU-minutes."]}}